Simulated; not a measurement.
{"formula": "Hf4FeCuP2", "space_group": "Pm", "property": "magnetic moments under pressure", "method": {"name": "r²SCAN, from cells of slightly less and more volume with the shape and atoms relaxed, at 0 K", "program": "dft", "known_error": "In our tests of r²SCAN on three strongly magnetic metals, the net moment's fall with pressure was within 12% of the measured one in two of them, but three times too small in YFe₂, and in 29 crystals whose d ln m/d ln V was 1 or more, another meta-GGA found no magnetic order in half, and typically differed by a factor of two in the rest."}, "notes": ["The values leave out spin–orbit coupling.", "The remaining notes are on the crystal's structure and ground state.", "r²SCAN puts the magnetic metals Cr, Fe and Co too low in energy beside many of their compounds, so one that has been made can seem unstable, most of all where that element is among its competing phases.", "r²SCAN can give a metal moments that are too large, or that the real one lacks, and can choose the wrong order."], "caution": "The crystal's structure or ground state is in some doubt; see the notes after the results.", "values": {"log_moment_slope_with_log_volume": 2.51, "hydrostatic_bulk_modulus_GPa": 158}, "structure": {"cell": {"a": 5.204, "b": 3.575, "c": 7.479, "beta": 109.34}, "sites": [["Hf", "1a", 0, 0, 0], ["Hf", "1a", 0.4972, 0, 0.4871], ["Hf", "1b", 0.0637, 0.5, 0.6357], ["Hf", "1b", 0.5668, 0.5, 0.145], ["Fe", "1a", 0.9126, 0, 0.3634], ["Cu", "1b", 0.6434, 0.5, 0.7803], ["P", "1a", 0.4204, 0, 0.8597], ["P", "1b", 0.1414, 0.5, 0.2777]], "relaxed_in": "r²SCAN", "starting_structure": "a calculated one from the Open Quantum Materials Database"}, "ground_state": {"method": "r²SCAN", "program": "dft", "energy_above_hull_meV_per_atom": 52, "magnetic_order": "antiferromagnetic"}, "notes_on_the_results": {"notes": ["With 2% less and more volume (steps of 0.02 in ln V), and the shape and atoms relaxed, in the same magnetic order, the pressure changes by +3.29 and −3.02 GPa, which is a bulk modulus of 158 GPa. Each 1% of volume changes a by 0.31%, b by 0.29% and c by 0.38%, and the angles too.", "The integral of the spin density's size, which is 0.32 μB per atom, changes by −5.14% when squeezed and by +4.90% when stretched, so d ln m/d ln V is 2.51.", "The remaining notes are on the crystal's structure and ground state.", "In its magnetic order, a distortion shifts atoms by up to 0.05 Å, which is averaged out in the structure that is given."]}, "run_times": {"this_property": ["r²SCAN relaxation in a fixed cell, 7 runs (32 atoms, 200 k-points, spin-polarised): from 4.6 min (2 steps) to 25 min (4 steps) on 16 vCPUs, summing to 2.0 h."]}}